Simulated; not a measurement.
{"formula": "Cr2RuIr5", "space_group": "Amm2", "property": "magnetic ordering temperature, exchange couplings and magnons", "method": {"name": "r²SCAN linear response, with a classical Monte Carlo", "program": "The DFT code and UppASD 6.0.2"}, "notes": ["The spins are turned slightly, with all the electrons free to relax, and the energy is mapped on E = −Σ J e·e over pairs of unit vectors, so a positive J favours parallel spins.", "The model leaves out anisotropy, which can hold a collinear order against a small gain.", "The Curie–Weiss temperature is much rougher than an ordering temperature, and can have the wrong sign where couplings compete.", "A coupling's neighbours are the number of such pairs that an atom of its first site has, on average.", "An element's sites are numbered as they come in the structure.", "The values leave out spin–orbit coupling.", "The remaining notes are on the crystal's structure and ground state.", "r²SCAN puts the magnetic metals Cr, Fe and Co too low in energy beside many of their compounds, so one that has been made can seem unstable, most of all where that element is among its competing phases.", "The magnetic orders were compared without spin–orbit coupling, which is strong on Ru, and can change which is lowest.", "r²SCAN can give a metal moments that are too large, or that the real one lacks, and can choose the wrong order."], "caution": "Some of these results are doubtful; see the notes after them.", "structure": {"cell": {"a": 4.303, "b": 5.406, "c": 9.364}, "sites": [["Cr", "2a", 0, 0, 0], ["Cr", "2b", 0.5, 0, 0.3329], ["Ru", "2a", 0, 0, 0.4989], ["Ir", "2b", 0.5, 0, 0.8346], ["Ir", "4d", 0, 0.2482, 0.251], ["Ir", "4e", 0.5, 0.2486, 0.0821]], "relaxed_in": "r²SCAN", "starting_structure": "a calculated one from the Open Quantum Materials Database"}, "values": {"curie_temperature_K": null, "mean_field_temperature_K": null, "curie_weiss_temperature_K": 312, "model_keeps_the_order": false, "magnon_bandwidth_meV": null, "mean_spins_by_hirshfeld_partitioning_μB": {"Cr1": 1.88, "Cr2": 1.9}, "chief_couplings": [{"pair": "Cr1–Cr2", "distance_Å": 3.79, "neighbours": 2, "J_meV": -3.3}, {"pair": "Cr1–Cr2", "distance_Å": 3.79, "neighbours": 4, "J_meV": 0.5}, {"pair": "Cr1–Cr2", "distance_Å": 7.17, "neighbours": 6, "J_meV": 12.0}, {"pair": "Cr1–Cr1", "distance_Å": 4.3, "neighbours": 2, "J_meV": -16.6}, {"pair": "Cr1–Cr1", "distance_Å": 5.41, "neighbours": 4, "J_meV": 7.3}, {"pair": "Cr1–Cr1", "distance_Å": 5.41, "neighbours": 2, "J_meV": 3.1}, {"pair": "Cr2–Cr2", "distance_Å": 4.3, "neighbours": 2, "J_meV": -12.2}, {"pair": "Cr2–Cr2", "distance_Å": 5.41, "neighbours": 6, "J_meV": 9.1}]}, "ground_state": {"method": "r²SCAN", "program": "dft", "energy_above_hull_meV_per_atom": 26, "magnetic_order": "ferrimagnetic"}, "notes_on_the_results": {"notes": ["In this calculation it is a metal. The moments on Ru (0.69 μB), Ir1 (0.32 μB), Ir2 (0.31 μB) and Ir3 (0.30 μB) count as induced, and not as spins. Induced moments are by Hirshfeld's partitioning. The spins of Cr1 and Cr2 are given the atoms' own moments, by Hirshfeld's partitioning, since the DFT code's figure for the moment that turns with each is much smaller, or of the other sign. The magnons depend on that choice, and are rough.", "All of one atom's couplings add up to: Cr1 +69.6, Cr2 +91.6 meV. The model fades them out between 12 and 24 Å, and each sum is of the faded ones, though the chief couplings are given whole.", "Cooled in UppASD, the model ends in a spiral with a period of about 6.1 Å, 29 meV per spin below this order. That gain is 42.1% of the cooled state's energy. In that state the Cr1–Cr1 pairs at 4.30 Å that are parallel in this order have a mean cosine of −0.31, and the Cr1–Cr2 pairs at 6.60 Å that are parallel in this order have a mean cosine of −0.59.", "In a classical Monte Carlo (UppASD) the cooled state orders at 443 K, against 526 K in mean field. Since that state isn't the collinear order that was calculated, neither of its temperatures is given as a value. Couplings from small turns may not hold so far from the calculated order, so they suggest only that turning some spins would lower it.", "The response is on a k-mesh of 864 points, with a smearing of 0.1 eV.", "A metal's distant couplings converge slowly. In our test on 142 metals of up to 16 atoms, by the force theorem, a k-mesh 1.5 times as fine, with the couplings faded out by 36 Å, changed the mean-field temperature by a median 1%. It changed those stiffnesses and magnon speeds that we would give as values by a median 3%, and one in ten by over 14%, and it reversed the order's stability against small turns in 9 of the metals."]}, "run_times": {"this_property": ["r²SCAN single point (8 atoms, 120 k-points, spin-polarised, light settings): 16 s on 4 vCPUs (AMD EPYC).", "r²SCAN single point with exchange couplings (8 atoms, 864 k-points, spin-polarised): 8.7 min on 16 vCPUs (Intel Xeon).", "UppASD, classical Heisenberg Monte Carlo temperature scan with the model's ground state (2 spins and 1,078 couplings per cell, supercells of some thousands of spins): 5.0 min on 4 vCPUs (AMD EPYC).", "Together these used 2.7 vCPU-hours."]}}